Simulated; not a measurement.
{"formula": "K2Li2ThS4", "space_group": "C2/m", "property": "band gap", "method": {"name": "HSE06, without phonons or spin–orbit coupling, but for the values that name the coupling", "program": "dft", "known_error": "In our tests on 150 semiconductors to which it gave 1 to 4 eV, HSE06 missed the measured gap by 0.3 eV on average, and was up to about 1 eV too narrow in ionic ones."}, "notes": ["The change that spin–orbit coupling makes to the gap is from HSE06 made self-consistent with it.", "Coordinates of k are in the reciprocal axes of the conventional cell."], "structure": {"cell": {"a": 14.983, "b": 4.152, "c": 7.537, "beta": 110.73}, "sites": [["K", "4i", 0.1395, 0, 0.5646], ["Li", "4i", 0.3158, 0, 0.0108], ["Th", "2a", 0, 0, 0], ["S", "4i", 0.1981, 0, 0.1693], ["S", "4i", 0.4814, 0, 0.2351]], "relaxed_in": "r²SCAN", "starting_structure": "a calculated one from the Alexandria database"}, "values": {"band_gap_eV": 3.49, "gap_type": "direct", "valence_top_at": "zone-boundary point k = (1, 0, 0)", "conduction_bottom_at": "zone-boundary point k = (1, 0, 0)", "least_direct_gap_eV": 3.49, "band_gap_with_spin_orbit_eV": 3.5, "least_direct_gap_with_spin_orbit_eV": 3.5}, "ground_state": {"method": "r²SCAN", "program": "dft", "energy_above_hull_meV_per_atom": 20, "band_gap_eV": 3.05, "band_gap_with_spin_orbit_eV": 3.05, "magnetic_order": "none"}, "run_times": {"this_property": ["HSE06 single point with band energies (9 atoms, 36 k-points, bands at 5 k-points): 14 s on 16 vCPUs (Intel Xeon).", "HSE06 single point (9 atoms, 16 k-points): 17 s on 16 vCPUs (Intel Xeon).", "HSE06+SOC single point (9 atoms, 16 k-points): 43 s on 16 vCPUs (Intel Xeon).", "Together these used 20 vCPU-minutes."]}}